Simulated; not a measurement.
{"formula": "MnBO3", "space_group": "P2_1/m", "property": "effective masses", "method": {"name": "r²SCAN+U without spin–orbit coupling or phonons, as the bare bands' conductivity masses, averaged over each edge's carriers at 300 K", "program": "The DFT code and BoltzTraP2 26.3.1"}, "notes": ["A carrier's mass is the harmonic mean over directions.", "The distance to the next band is the least at one k-point, among the states within 0.1 eV of the edge.", "The moments are held in their order, which a real crystal may have lost at 300 K. Another order, even of nearly the same energy, can halve or double a heavy mass.", "These masses can depend strongly on the U, and with the same U two codes differed by a quarter in one of our tests. Real carriers in such a crystal may hop as small polarons, which are left out.", "The remaining notes are on the crystal's structure and ground state.", "In our tests on oxides, the gap in r²SCAN with a U missed measured ones by 0.5 eV on average, and was about as often too wide as too narrow.", "r²SCAN+U can choose the wrong magnetic order, or give one to a crystal that really has none.", "With a U, an order of the d orbitals can distort a crystal far more than it really does."], "caution": "Some of these results are doubtful; see the notes after them.", "structure": {"cell": {"a": 3.174, "b": 7.182, "c": 4.346, "beta": 106.65}, "sites": [["Mn", "2a", 0, 0, 0], ["B", "2e", 0.2435, 0.25, 0.5592], ["O", "2e", 0.0955, 0.25, 0.2301], ["O", "4f", 0.3267, 0.0852, 0.7261]], "relaxed_in": "r²SCAN+U (U = 1.7 eV on Mn)", "starting_structure": "a calculated one from the Alexandria database"}, "values": {"electron_mass_mₑ": 1.7, "electron_masses_by_direction_mₑ": {"along b": 1.1, "at 6° from c": 1.3, "at 6° from the normal to the bc plane": 7.1}, "electron_density_of_states_mass_mₑ": 3.1, "effective_density_of_conduction_states_at_300_K_per_cm3": 1.4e+20, "distance_to_the_next_conduction_band_of_its_spin_eV": 0.37, "hole_mass_mₑ": 3.6, "hole_masses_by_direction_mₑ": {"at 20° from the normal to the ab plane": 2.6, "along b": 2.9, "at 20° from a": 8.9}, "hole_density_of_states_mass_mₑ": 6.8, "effective_density_of_valence_states_at_300_K_per_cm3": 4.5e+20, "distance_to_the_next_valence_band_of_its_spin_eV": 0.0}, "ground_state": {"method": "r²SCAN+U", "program": "dft", "energy_above_hull_meV_per_atom": 59, "magnetic_order": "antiferromagnetic"}, "notes_on_the_results": {"notes": ["Two bands of one spin meet at the valence top, to within 5 meV.", "The gap of these bands, 1.39 eV, is well under HSE06's, 2.86, but HSE06 can overstate the gaps of such compounds, so either may be the nearer.", "The magnetic cell is twice as large as the crystal's primitive cell. That folds the bands, so the next band can be the same one, brought from another wavevector.", "The remaining notes are on the crystal's structure and ground state.", "The crystal's relaxation began in space group Cmcm with 10 atoms in the primitive cell, and didn't keep that symmetry.", "The crystal lies 59 meV per atom above another structure of this formula, one from the Materials Project in space group C2/c.", "Against the structure on which the magnetic orders were first compared, the lowest one's relaxation strains the crystal by up to 4.8% and shifts atoms by up to 0.12 Å."], "on_the_method": {"known_error": "We have no test on magnets or on bands as narrow as its holes', whose masses depend strongly on the functional and the U, and whose real carriers often hop as small polarons."}}, "run_times": {"this_property": ["r²SCAN+U single point with band energies, 6 runs (20 atoms, 210 k-points, spin-polarised): from 16 s (bands at 2 k-points) to 57 s (bands at 320 k-points) on 16 vCPUs (Intel Xeon), summing to 3.6 min.", "BoltzTraP2, band interpolation and Boltzmann transport (20 atoms, 10 bands, 606 irreducible k-points): 10 s on 4 vCPUs (Intel Xeon).", "Together these used 58 vCPU-minutes."]}}